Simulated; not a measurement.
{"formula": "BaYAuTe3", "space_group": "Cmcm", "property": "Bader charges", "method": {"name": "r²SCAN+rVV10, with Bader's analysis of the density", "program": "our DFT code", "known_error": "In our tests on over 100 crystals, our DFT code's and VASP's mean charges of an element differed by 0.01 e in the median, and by about 0.3 e at most, in perchlorates, where our DFT code's match a calculation with all the electrons."}, "notes": ["Sites are numbered by element in the order of the structure's list, and are given only where an element's atoms differ by 0.05 e or more.", "A Bader charge is not an oxidation state: in a salt it's usually smaller, and in an alloy it also counts how the atoms share the space.", "Our own script averages the atoms' charges, and gives any maximum of the density on a bond between two like atoms of a non-metal or metalloid to those atoms.", "The values leave out spin–orbit coupling.", "The remaining notes are on the crystal's structure and ground state.", "Without spin–orbit coupling, a narrow gap in r²SCAN+rVV10 of a compound of Sb, Te, Hg or Tl can be too wide as well as too narrow.", "With spin–orbit coupling a gap in r²SCAN+rVV10 is usually too narrow, so it needn't be nearer the real one than the gap without."], "structure": {"cell": {"a": 4.456, "b": 14.927, "c": 11.406}, "sites": [["Ba", "4c", 0, 0.2424, 0.25], ["Y", "4a", 0, 0, 0], ["Au", "4c", 0, 0.5359, 0.25], ["Te", "4c", 0, 0.9213, 0.25], ["Te", "8f", 0, 0.3597, 0.5506]], "relaxed_in": "r²SCAN+rVV10", "starting_structure": "a calculated one from the Alexandria database"}, "values": {"mean_charges_e": {"Ba": 1.41, "Y": 1.87, "Au": -0.43, "Te": -0.95}, "charges_of_unlike_sites_e": {"Te1": -0.86, "Te2": -0.99}, "mean_basin_volumes_Å3": {"Ba": 27.9, "Y": 16.3, "Au": 25.9, "Te": 39.9}}, "ground_state": {"method": "r²SCAN+rVV10", "program": "our DFT code", "energy_above_hull_meV_per_atom": 0, "magnetic_order": "none"}, "run_times": {"this_property": ["Our DFT code, r²SCAN+rVV10 single point with Bader charges (12 atoms, 120 k-points): 35 s on 4 vCPUs (AMD EPYC)."]}}